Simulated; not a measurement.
{"series": "Exchange of X in InX with H2O, in the gas", "what_changes": "the ligand X", "about": "These values are gathered from the members' own records, and the series may have further members that aren't given here. A pair of members is compared in the methods that have both. The methods disagree on it if two put it in opposite orders, each by more than any stated margin, and it's otherwise too close to tell if one is within that margin. Signs are counted likewise. A percentage is null where the mean size is within the margin. Agreement between methods doesn't show that they're right.", "quantities": [{"quantity": "the reaction's enthalpy at 298 K, in kJ/mol", "methods_and_checks": ["Single points, in Gaussian bases, on PBE0-D3(BJ) structures, with shared vibrational and spin–orbit terms. CCSD(T) is in a triple-zeta basis, with MP2's correction to quadruple zeta. A member may never have been made. The check that follows covers only the members that are marked as within it. On 30 measured exchange enthalpies (nearly all the mean, per ligand, of replacing all of a centre's halides, methyls or hydrides with HF or water), ωB97M-V is off by a mean of 5 kJ/mol (11%), and passes the marks that were set beforehand."], "members": [{"member": "InCp (X = Cp)", "ωB97M-V": 67.1, "PBE0-D3(BJ)": 73.6, "r²SCAN-D4": 70.0, "ωB97M(2)": 73.4, "CCSD(T)": 71.4}, {"member": "In(acac) (X = acac, acetylacetonato)", "ωB97M-V": 72.9, "PBE0-D3(BJ)": 69.4, "r²SCAN-D4": 71.5, "ωB97M(2)": 73.0, "CCSD(T)": 74.7}, {"member": "In(hfac) (X = hfac, hexafluoroacetylacetonato)", "ωB97M-V": 95.3, "PBE0-D3(BJ)": 93.8, "r²SCAN-D4": 95.7, "ωB97M(2)": 94.8, "CCSD(T)": 97.3}, {"member": "In(Me-amd) (X = Me-amd, N,N'-dimethylacetamidinato)", "ωB97M-V": 14.1, "PBE0-D3(BJ)": 18.5, "r²SCAN-D4": 17.0, "ωB97M(2)": 16.5, "CCSD(T)": 21.1}, {"member": "In(iPr-amd) (X = iPr-amd, N,N'-diisopropylacetamidinato)", "ωB97M-V": 15.6, "PBE0-D3(BJ)": 19.1, "r²SCAN-D4": 17.4, "ωB97M(2)": 19.1, "CCSD(T)": 24.6}, {"member": "In(dmap) (X = dmap, 1-dimethylamino-2-propoxo)", "ωB97M-V": 34.1, "PBE0-D3(BJ)": 35.0, "r²SCAN-D4": 38.6, "ωB97M(2)": 37.4, "CCSD(T)": 39.8}], "agreement": {"margin": 4.0, "all methods": {"on_each_member's_sign": {"agree": 6, "disagree": 0}, "on_each_pair's_order": {"agree": 13, "disagree": 1, "too_close_to_tell": 1}}, "PBE0-D3(BJ) against ωB97M-V": {"on_each_member's_sign": {"agree": 6, "disagree": 0}, "on_each_pair's_order": {"agree": 13, "disagree": 1, "too_close_to_tell": 1}, "mean_difference": 1.72, "mean_absolute_difference_as_percent_of_the_mean_size": 6.8, "mean_absolute_difference_in_changes_between_members_as_percent_of_their_mean_size": 11.5}, "r²SCAN-D4 against ωB97M-V": {"on_each_member's_sign": {"agree": 6, "disagree": 0}, "on_each_pair's_order": {"agree": 13, "disagree": 0, "too_close_to_tell": 2}, "mean_difference": 1.85, "mean_absolute_difference_as_percent_of_the_mean_size": 4.6, "mean_absolute_difference_in_changes_between_members_as_percent_of_their_mean_size": 6.2}, "ωB97M(2) against ωB97M-V": {"on_each_member's_sign": {"agree": 6, "disagree": 0}, "on_each_pair's_order": {"agree": 13, "disagree": 0, "too_close_to_tell": 2}, "mean_difference": 2.52, "mean_absolute_difference_as_percent_of_the_mean_size": 5.4, "mean_absolute_difference_in_changes_between_members_as_percent_of_their_mean_size": 7.4}, "CCSD(T) against ωB97M-V": {"on_each_member's_sign": {"agree": 6, "disagree": 0}, "on_each_pair's_order": {"agree": 13, "disagree": 0, "too_close_to_tell": 2}, "mean_difference": 4.97, "mean_absolute_difference_as_percent_of_the_mean_size": 10.0, "mean_absolute_difference_in_changes_between_members_as_percent_of_their_mean_size": 8.6}}}, {"quantity": "the saddle point's enthalpy over the separate reactants at 298 K, in kJ/mol", "methods_and_checks": ["Single points, in Gaussian bases, on PBE0-D3(BJ) structures, with shared vibrational and spin–orbit terms. CCSD(T) is in a triple-zeta basis, with MP2's correction to quadruple zeta. A member may never have been made. The check that follows covers only the members that are marked as within it. A check on 9 measured activation energies (of β-hydride elimination from alkyls of B, Al and Ga, and of the decay of SiH4, Si2H6 and GeH4) missed its marks, as only 5 gave a saddle in PBE0. With ωB97M-V added for such saddles, 9 of the same cases give one, and ωB97M-V is off by a mean of 10 kJ/mol (6.3%), and most on Si2H6, whose saddle lies under its products. Its changes between like molecules are 83% off, and too few are clear for a verdict. Any complex of the two reactants isn't calculated here. Where a Lewis acid meets a base such as NH3 or H2O, the barrier from their complex can be higher by 100 kJ/mol or more."], "members": [{"member": "InCp (X = Cp)", "ωB97M-V": 69.0, "PBE0-D3(BJ)": 55.7, "r²SCAN-D4": 45.7, "ωB97M(2)": 73.6, "CCSD(T)": 73.5}, {"member": "In(Me-amd) (X = Me-amd, N,N'-dimethylacetamidinato)", "note": "The saddle lies below the separate reactants, which first bind to each other. In enthalpy the saddle lies below the separate products, so parting those takes more than this barrier.", "ωB97M-V": -24.0, "PBE0-D3(BJ)": -29.4, "r²SCAN-D4": -33.6, "ωB97M(2)": -22.1, "CCSD(T)": -21.1}, {"member": "In(iPr-amd) (X = iPr-amd, N,N'-diisopropylacetamidinato)", "note": "The saddle lies below the separate reactants, which first bind to each other. In enthalpy the saddle lies below the separate products, so parting those takes more than this barrier.", "ωB97M-V": -21.2, "PBE0-D3(BJ)": -27.3, "r²SCAN-D4": -33.0, "ωB97M(2)": -18.4, "CCSD(T)": -17.2}, {"member": "In(dmap) (X = dmap, 1-dimethylamino-2-propoxo)", "note": "The saddle lies below the separate reactants, which first bind to each other. In enthalpy the saddle lies below the separate products, so parting those takes more than this barrier.", "ωB97M-V": -38.6, "PBE0-D3(BJ)": -40.6, "r²SCAN-D4": -49.8, "ωB97M(2)": -35.8, "CCSD(T)": -35.3}], "agreement": {"margin": 4.0, "all methods": {"on_each_member's_sign": {"agree": 4, "disagree": 0}, "on_each_pair's_order": {"agree": 5, "disagree": 0, "too_close_to_tell": 1}}, "PBE0-D3(BJ) against ωB97M-V": {"on_each_member's_sign": {"agree": 4, "disagree": 0}, "on_each_pair's_order": {"agree": 5, "disagree": 0, "too_close_to_tell": 1}, "mean_difference": -6.7, "mean_absolute_difference_as_percent_of_the_mean_size": 17.5, "mean_absolute_difference_in_changes_between_members_as_percent_of_their_mean_size": 10.6}, "r²SCAN-D4 against ωB97M-V": {"on_each_member's_sign": {"agree": 4, "disagree": 0}, "on_each_pair's_order": {"agree": 5, "disagree": 0, "too_close_to_tell": 1}, "mean_difference": -14.0, "mean_absolute_difference_as_percent_of_the_mean_size": 36.6, "mean_absolute_difference_in_changes_between_members_as_percent_of_their_mean_size": 12.8}, "ωB97M(2) against ωB97M-V": {"on_each_member's_sign": {"agree": 4, "disagree": 0}, "on_each_pair's_order": {"agree": 5, "disagree": 0, "too_close_to_tell": 1}, "mean_difference": 3.02, "mean_absolute_difference_as_percent_of_the_mean_size": 7.9, "mean_absolute_difference_in_changes_between_members_as_percent_of_their_mean_size": 2.5}, "CCSD(T) against ωB97M-V": {"on_each_member's_sign": {"agree": 4, "disagree": 0}, "on_each_pair's_order": {"agree": 5, "disagree": 0, "too_close_to_tell": 1}, "mean_difference": 3.68, "mean_absolute_difference_as_percent_of_the_mean_size": 9.6, "mean_absolute_difference_in_changes_between_members_as_percent_of_their_mean_size": 1.7}}}]}